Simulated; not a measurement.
{"formula": "Rh2SiAs", "space_group": "Pmc2_1", "property": "relaxed structure and formation energy", "method": {"name": "r²SCAN", "program": "dft", "known_error": "On compounds other than oxides and halides in our tests, it missed measured formation enthalpies by 0.06 eV per atom and volumes by 1.6% on average. Its competing phases and elements may have used any of our builds. Put on one zero, their energies agreed within 0.13 meV per atom in nine of ten, but about one magnetic run in fifty ended in another state."}, "notes": ["A learned potential took the relaxation's first steps, and DFT finished it. No distortion of lower symmetry was looked for, except any that an order of spins or orbitals brings, so the crystal may be unstable against one.", "The hull is built from a list of measured and predicted phases of these elements, in the same method. Most of those were relaxed by a learned potential and then loosely by DFT, which in a few left the potential's cell as it was.", "In our tests the cohesive energies of 22 transition metals missed by 0.4 eV per atom on average, and a compound carries its elements' errors in proportion.", "The states at the Fermi level are averaged over about 0.1 eV.", "A label such as Rh1 counts that element's sites, in the structure's order.", "The formation energy is relative to fcc Rh, diamond Si and black As (not its usual form)."], "caution": "Some of these results are doubtful; see the notes after them.", "values": {"formation_energy_eV_per_atom": -0.706, "energy_above_hull_meV_per_atom": 44, "cohesive_energy_eV_per_atom": 5.31, "band_gap_eV": 0.0, "states_at_fermi_level_per_eV_per_atom": 0.15, "unenhanced_sommerfeld_coefficient_mJ_per_K2_per_mol_of_atoms": 0.36, "density_g_per_cm3": 8.71, "volume_Å3_per_atom": 14.72, "magnetic_order": "none", "dimensions_of_bonding": 3, "is_polar": true, "nearest_neighbours_Å": {"Rh–Si": 2.38, "Rh–As": 2.44}, "neighbours": {"Rh1": "2 Si at 2.38 and 2.60 Å, 4 As (2 at 2.45 and 2 at 2.58 Å) and 4 Rh (2 at 2.82 and 2 at 3.01 Å)", "Rh2": "4 Si (2 at 2.42 and 2 at 2.55 Å), 2 As at 2.44 and 2.49 Å and 4 Rh (2 at 2.80 and 2 at 3.01 Å)", "Si": "6 Rh at 2.38 to 2.60 Å and 2 As at 2.89 Å", "As": "6 Rh at 2.44 to 2.58 Å and 2 Si at 2.89 Å"}, "shortest_distances_of_other_pairs_Å": {"Si–Si": 3.41}, "lowest_mixture_of_other_formulas": [{"formula": "Rh3Si2", "space_group": "P-3m1", "share_of_atoms": 0.625, "formation_energy_eV_per_atom": -0.858, "structure_is_from": "the Materials Project"}, {"formula": "RhAs2", "space_group": "P2_1/c", "share_of_atoms": 0.375, "formation_energy_eV_per_atom": -0.568, "structure_is_from": "the Materials Project"}], "energy_above_that_mixture_meV_per_atom": 44}, "structure": {"cell": {"a": 3.516, "b": 6.103, "c": 5.488}, "sites": [["Rh", "2a", 0, 0.0546, 0], ["Rh", "2b", 0.5, 0.4552, 0.0038], ["Si", "2a", 0, 0.3335, 0.6966], ["As", "2b", 0.5, 0.1725, 0.3187]], "relaxed_in": "r²SCAN", "before_relaxation": {"source": "a calculated one from the Open Quantum Materials Database", "space_group": "Pmc2_1", "cell": {"a": 3.52, "b": 6.165, "c": 5.54}, "sites": [["Rh", "2a", 0, 0.0553, 0], ["Rh", "2b", 0.5, 0.454, 0.0008], ["Si", "2a", 0, 0.3334, 0.6958], ["As", "2b", 0.5, 0.1724, 0.3168]]}}, "notes_on_the_results": {"notes": ["Through its 4 As, Rh1 shares edges with 4 Rh, and corners with 12 Rh (Rh–As–Rh 74 to 133°). Through its 2 As, Rh2 shares corners with 10 Rh (Rh–As–Rh 69 to 133°). That count leaves out Si.", "Another structure of this formula, one from OQMD in space group P2_1/m, lies 5 meV per atom below the crystal, which counts as a tie, and has nearly the same volume.", "No lower state came from starting with parallel spins."]}, "run_times": {"relaxation_and_ground_state": ["The learned potential PET-MAD, first guess at the structure, which DFT may not use (8 atoms): 15 s on 4 vCPUs (AMD EPYC).", "r²SCAN single point, 5 runs (8 atoms): from 17 s (90 k-points, spin-polarised) to 44 s (756 k-points) on 4 vCPUs, summing to 2.2 min.", "r²SCAN relaxation (8 atoms, 320 k-points, 7 steps): 8 s on 16 vCPUs (AMD EPYC).", "r²SCAN single point with band energies (8 atoms, 400 k-points, bands at 315 k-points): 13 s on 16 vCPUs (AMD EPYC).", "Together these used 15 vCPU-minutes."]}}